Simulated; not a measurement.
{"kind": "the pinning of a ferroelectric domain wall by a point defect", "material": "HfO₂", "phase": "the polar orthorhombic phase (Pca2₁), with its long axis a, its polar and spacer layers of oxygen stacked along b, and its polar axis c. Its non-polar parent is taken as the cubic fluorite", "condition": "on its own relaxed lattice", "wall": "head-to-tail 90° wall on (011), a twin that exchanges b and c, by the operation (a,c,b)", "domains": "B is A under the operation (a,c,b) about a cation's site of the cubic fluorite. The tetragonal pattern is the oxygen columns' alternating shift along a.", "route": "As the wall moves, each oxygen stays within its own tetrahedron of cations.", "defect": "La in place of Hf, with a charge of −1", "site": "at (0.5, 0.5, 0) of the non-polar parent's cell", "method": "Plane-wave PAW DFT at 0 K, with no applied field and no zero-point energy, in our DFT code, whose builds are named with the runs below. The main method is r²SCAN+rVV10, on whose forces the structures were relaxed. The periodic cell has 264 sites and two walls, and is 39 Å long. Its vectors are held at the clean cell's, midway through a step. The defect repeats every 8.8 Å along the wall, one to 74 Å², and every energy is for that area. A uniform background balances its charge, with no correction. Its images make a charged sheet, whose field can attract a wall that is more polarisable than a domain. One wall was put at 4 places, 3.6 Å apart. At each, the defect began on its own site, wherever the switching had carried that, and its diffusion wasn't searched. Deep in a domain the defect lies 11.3 Å or more from either wall. Each time DFT relaxed it, the learned potential PET-MAD then relaxed 11 shaken copies, and DFT tried the lowest other forms that it found, and those from the wall's other places, if any. PET-MAD also relaxed up to 12 starts each time with one nearby oxygen moved by about 1 Å. DFT tried up to three low forms from those, and any like forms from the other places, short of a hop, which lowered none of the structures. A wall's stated distance leaves out any slide or lean of under a fifth of a step. At its lowest place, the host's moves and any empty site count from a clean cell whose wall lies only about there, which can shift them by 0.1 Å or more. A climbing elastic band joins each place to the next. It began on the clean wall's path, and on another too where PET-MAD found a lower one from other orders of the moving rows. The values in r²SCAN, PBEsol, LDA and HSE06 are single points on the main method's structures, stretched to each one's own lattice, which tend to agree better than separate relaxations would. Our DFT code's energies are on a shifted 2×2×1 k-mesh, at a cutoff of 540 eV (510 in HSE06). Its search for lower electronic states was on for each of those points, which were closed shells, without spin.", "numerical_checks": "For 55 cases in AlN, GaN and ZnO, a cell of 1.5 or 2 times the area, with longer columns, changed 54 bindings by 0.012 eV on average (7% of their mean size, and 0.15 eV at most, though some under 0.04 eV rose by half or more), and one by 0.22 eV, or 46% (GaN's N vacancy with a charge of +3, which took another form in the wider cell). But the barrier through the defect, less the clean wall's, fell in 46 of the 47 that have one, on average by about 100% of its mean size, and in nine enough to change its sign. For three defects in PbTiO₃, at 2.25 times the area, those two changes were 27% and 87%. For six at HfO₂'s Pbca wall, at twice the area, they were 7% and 104%, and for a charged vacancy the second changed sign. At another of HfO₂'s (010) walls three bindings fell by 8 to 38%, most for a charged vacancy that had held the wall partway through a step. So barriers, and such bindings, hold only for the cell that is named. Other walls of fluorites, and the niobates, hadn't been compared so. In 16 cases VASP's bindings on the same structures differed by 4% on average. Three times as many shaken copies changed none of 15 defects in AlN, HfO₂ and PbTiO₃ by over 1 meV, but shakes can miss a lower form altogether. Only fluorites can have had such starts, and the method says if they did. ", "series": ["The head-to-tail 90° wall on (011), a twin that exchanges b and c, by the operation (a,c,b), moving so that each oxygen stays within its own tetrahedron of cations, in HfO₂, on its own relaxed lattice, with a defect at (0.5, 0.5, 0) of the non-polar parent's cell, in a supercell of 264 sites, changing the defect", "The head-to-tail 90° wall on (011), a twin that exchanges b and c, by the operation (a,c,b), moving so that each oxygen stays within its own tetrahedron of cations, with La in place of a cation, with a charge of −1, at (0.5, 0.5, 0) of the non-polar parent's cell, in a supercell of 264 sites, changing the crystal"], "lab_check": "No measured wall energy, barrier or binding energy was found for HfO₂ or ZrO₂, so these values are unchecked. Of the first twelve 180° walls calculated in Hf₀.₅Zr₀.₅O₂, the main method's lowest is the one that is locally Pbca, which is the one that has been imaged (PMC8814215). That is a weak test, since earlier calculations agree. A preprint's line scans find more La at two of HfO₂'s walls than in the domains (arXiv:2603.15041), and our mark, set beforehand, was that La paired with a vacancy binds by over 0.05 eV at more than half of the walls. It does so at four of the six that were calculated, one of them by only 0.07 eV, and the other two give no binding, since the vacancy hops. That too is weak, as it tests only a sign, and our rule for telling a hop was settled after those runs.", "doubts": ["Some of these results are doubtful; see the notes after them."], "frame": "The wall lies in the xy plane, with the domain A above it and B below, and a step moves it upwards, so that B grows. From the non-polar parent, A's cations are shifted against its anions towards +x, and B's towards −x, and at a 90° wall both towards +z as well. A row is a line of atoms along x.", "meanings": "The binding energy is how far the lowest of the wall's places lies below the defect deep in the domain that it prefers. It's about zero or negative for a defect that repels the wall. The highest climb is the largest rise from any place to a later one as the wall passes, where steps beyond those calculated are taken to have the clean barrier.", "binding_energy_eV": {"r²SCAN+rVV10": 0.413, "r²SCAN": 0.391, "PBEsol": 0.378, "LDA": 0.42, "HSE06": 0.375}, "energy_deep_in_B_less_that_deep_in_A_eV": {"r²SCAN+rVV10": 0.07, "r²SCAN": 0.071, "PBEsol": 0.067, "LDA": 0.072, "HSE06": 0.072}, "clean_wall's_barrier_eV": {"r²SCAN+rVV10": 0.069, "r²SCAN": 0.064, "PBEsol": 0.079, "LDA": 0.088, "HSE06": 0.06}, "highest_climb_to_pass_the_defect_upwards_and_downwards_eV": {"r²SCAN+rVV10": [0.552, 0.482], "r²SCAN": [0.526, 0.455], "PBEsol": [0.524, 0.457], "LDA": [0.58, 0.508], "HSE06": [0.506, 0.435]}, "agreement": "The methods agree on the sign of the defect's binding energy to the wall, and span 11% of the largest value. The methods agree on the sign of the highest climb to pass the defect, in the harder direction, less the clean wall's barrier, and span 9% of the largest value.", "as_the_wall_passes": {"states": ["defect deep in A", "wall 0.5 Å below the defect", "top of band 1", "wall 6.5 Å above the defect", "defect deep in B"], "energies_eV": {"r²SCAN+rVV10": [0.0, -0.413, -0.042, -0.048, 0.07], "r²SCAN": [0.0, -0.391, -0.04, -0.041, 0.071], "PBEsol": [0.0, -0.378, -0.025, -0.035, 0.067], "LDA": [0.0, -0.42, -0.021, -0.037, 0.072], "HSE06": [0.0, -0.375, -0.045, -0.041, 0.072]}}, "in_r²SCAN+rVV10": {"clean_wall_energy_mJ_per_m2": 348, "single_domain": {"lattice_Å": {"a": 5.231, "b": 5.018, "c": 5.043}, "change_of_polarisation_as_the_wall_passes_by_Berry_phases_µC_per_cm2": 76.6}, "deep_in_A": {"La in place of Hf": {"distances_to_the_nearest_counter_ions_Å": [2.22, 2.3, 2.37, 2.39, 2.43, 2.45, 2.46, 2.97], "Bader_charge": 2.14}, "furthest_move_of_a_host_atom": "O, by 0.32 Å"}, "deep_in_B": {"La in place of Hf": {"distances_to_the_nearest_counter_ions_Å": [2.21, 2.3, 2.37, 2.4, 2.42, 2.44, 2.45, 3.04], "Bader_charge": 2.14}, "furthest_move_of_a_host_atom": "O, by 0.30 Å"}, "at_the_lowest_of_the_wall's_places": {"La in place of Hf": {"distances_to_the_nearest_counter_ions_Å": [2.27, 2.29, 2.35, 2.4, 2.41, 2.5, 2.69, 2.71], "Bader_charge": 2.15}, "furthest_move_of_a_host_atom": "O, by 0.36 Å"}}, "from_the_last_filled_level_to_the_first_empty_one_on_the_k-mesh_deep_in_A_deep_in_B_and_at_the_lowest_place_eV": {"about": "The charged sheet bends the bands across this cell, which can narrow these by 1 eV or more, and in a squat cell its images can widen them. So they're neither the crystal's gap nor a lone defect's level.", "r²SCAN+rVV10": [4.74, 4.67, 4.54], "HSE06": [5.85, 5.78, 5.64], "with_the_walls_and_no_defect": {"r²SCAN+rVV10": 4.98, "HSE06": 6.11}}, "structure_in_r²SCAN+rVV10": {"about": "The atoms within 3.9 Å of the defect at the lowest of the wall's places, in Å from it.", "atoms": ["La 0.000 0.000 0.000", "O -0.383 -0.931 2.030", "O -2.078 0.824 -0.509", "O 0.543 -0.902 -2.103", "O 2.083 1.185 0.001", "O 0.014 1.843 1.549", "O 1.888 -1.629 0.170", "O -1.965 -1.839 0.052", "O -0.032 1.737 -2.078", "Hf 1.745 -2.527 -1.716", "Hf 1.960 2.343 1.886", "Hf 1.714 2.731 -1.613", "Hf 3.607 -0.238 0.213", "Hf -3.606 -0.234 0.230", "Hf -0.194 0.135 -3.618", "Hf -2.066 2.449 -1.768", "Hf -1.683 -2.520 2.055", "O -0.026 -3.452 1.341", "O 1.823 0.627 3.170", "Hf -1.683 2.726 2.028", "Hf 0.120 -0.255 3.837", "O -1.868 3.422 0.047"]}, "notes_on_the_results": {"doubts": ["By symmetry the defect's site is alike in both domains, so the 0.07 eV between them comes from the cell's size, the walls' potential or a missed form.", "The potential steps by 0.10 V at the wall, and the periodic cell distorts that, which can move this charged defect's energies by about 0.05 eV.", "At 2 of its places the flat wall was no minimum, and all or part of it moved with no barrier."]}, "run_times": ["r²SCAN+rVV10 relaxation of the unit cell in our DFT code, with starts or steps proposed by the learned potential PET-MAD, and its Berry phases (12 atoms): 73 s on 8 vCPUs (AMD EPYC).", "r²SCAN+rVV10 relaxations and elastic bands of a clean wall in our DFT code, with starts or steps proposed by the learned potential PET-MAD (132 atoms): 3,622 s on 8 vCPUs (AMD EPYC).", "r²SCAN+rVV10 single points in our DFT code, with a search for lower electronic states (132 atoms): 1,053 s on 8 vCPUs (AMD EPYC).", "r²SCAN+rVV10 relaxations and elastic bands of the clean wall in the defect's cell, in our DFT code, with starts or steps proposed by the learned potential PET-MAD (264 atoms): 4,125 s on 32 vCPUs (AMD EPYC).", "r²SCAN+rVV10 relaxations of the defect with the wall at one place, in our DFT code, with starts or steps proposed by the learned potential PET-MAD, 6 runs (264 atoms): 690 to 1,405 s each on 16 vCPUs (AMD EPYC, Intel Xeon).", "r²SCAN+rVV10 relaxations in our DFT code, where the defect's forms at the wall's places differed, from each other's, 6 runs (264 atoms): 7 to 10,114 s each on 16 vCPUs (AMD EPYC 9755, Intel Xeon).", "a search by the learned potential PET-MAD for forms of the defect with one anion moved far, and r²SCAN+rVV10 relaxations in our DFT code of any low ones, 6 runs: 114 to 206 s each on 16 vCPUs (AMD EPYC, Intel Xeon).", "r²SCAN+rVV10 elastic bands of one step of the wall, in our DFT code, with starts or steps proposed by the learned potential PET-MAD (264 atoms): 5,977 s on 16 vCPUs (AMD EPYC).", "r²SCAN+rVV10 single points in our DFT code, with a search for lower electronic states, 2 runs (264 atoms): 2,126 to 4,144 s each on 16 vCPUs (AMD EPYC, Intel Xeon).", "r²SCAN relaxation of the unit cell in our DFT code, with starts or steps proposed by the learned potential PET-MAD, and its Berry phases (12 atoms): 61 s on 8 vCPUs (AMD EPYC).", "r²SCAN single points in our DFT code, with a search for lower electronic states, 2 runs (264 atoms): 1,973 to 5,161 s each on 16 vCPUs (AMD EPYC, Intel Xeon).", "PBEsol relaxation of the unit cell in our DFT code, with starts or steps proposed by the learned potential PET-MAD, and its Berry phases (12 atoms): 63 s on 8 vCPUs (AMD EPYC).", "PBEsol single points in our DFT code, with a search for lower electronic states, 2 runs (264 atoms): 509 to 804 s each on 16 vCPUs (AMD EPYC).", "LDA relaxation of the unit cell in our DFT code, with starts or steps proposed by the learned potential PET-MAD, and its Berry phases (12 atoms): 55 s on 8 vCPUs (AMD EPYC).", "LDA single points in our DFT code, with a search for lower electronic states, 2 runs (264 atoms): 508 to 670 s each on 16 vCPUs (AMD EPYC).", "HSE06 relaxation of the unit cell in our DFT code, with starts or steps proposed by the learned potential PET-MAD (12 atoms): 63 s on 8 vCPUs (AMD EPYC).", "HSE06 single points in our DFT code, with a search for lower electronic states, 2 runs (264 atoms): 255 to 263 s each on one H100."]}